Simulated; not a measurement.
{"formula": "RbTaO3", "space_group": "C2/m", "property": "lattice thermal conductivity", "of": {"temperature_K": 300}, "method": {"name": "harmonic phonons by finite displacements in r²SCAN", "program": "Our DFT code for the forces and phonopy 4.13 for the interpolation, with our own scripts for the force constants and sums", "known_error": "In our tests of r²SCAN, 11 of 136 crystals with a measured structure had an imaginary mode, and in 7 crystals whose lowest mode was at 20i to 73i cm⁻¹, VASP's lay within 9 cm⁻¹ of it."}, "notes": ["Wavevectors q are in the reciprocal axes of the conventional cell.", "The values leave out spin–orbit coupling.", "The remaining notes are on the crystal's structure and ground state.", "In a wide-gap oxide of Ti, V, Nb, Ta, Mo or W, the gap in r²SCAN is typically 0 to 15% below the measured edge of absorption, by our tests."], "values": {"conductivity_W_per_m_K": null}, "structure": {"cell": {"a": 9.614, "b": 8.52, "c": 8.169, "beta": 95.06}, "sites": [["Rb", "4g", 0, 0.234, 0], ["Rb", "4i", 0.3382, 0, 0.2608], ["Ta", "4h", 0, 0.1894, 0.5], ["Ta", "4i", 0.2604, 0, 0.6959], ["O", "4i", 0.1227, 0, 0.448], ["O", "4i", 0.3315, 0, 0.909], ["O", "8j", 0.1135, 0.34, 0.3977], ["O", "8j", 0.1197, 0.1672, 0.7111]], "relaxed_in": "r²SCAN", "starting_structure": "a measured one from the Crystallography Open Database"}, "ground_state": {"method": "r²SCAN", "program": "our DFT code", "energy_above_hull_meV_per_atom": 0, "magnetic_order": "none"}, "notes_on_the_results": {"notes": ["No conductivity was calculated, since the Boltzmann equation needs every phonon to be real.", "There are imaginary modes at 1 of the 6 wavevectors that were calculated. The lowest calculated mode is 15i cm⁻¹ at the zone-boundary point q = (1, 0, 0). It has 59% of its kinetic energy on Rb, 22% on Ta and 18% on O. So the crystal would probably distort at 0 K, unless zero-point motion prevents it. Heat can make such a structure stable, which harmonic phonons can't show."]}, "run_times": {"this_property": ["Our DFT code, r²SCAN single point, 37 runs (20 atoms, 32 k-points): 18 to 27 s each on 4 vCPUs (AMD EPYC), summing to 14 min.", "Our DFT code, r²SCAN single point, 112 runs (40 atoms, 16 k-points): 11 to 22 s each on 16 vCPUs (AMD EPYC), summing to 29 min.", "Our DFT code, r²SCAN DFPT permittivity and Born charges with their ground state (20 atoms, 32 k-points, further k-points of its own for the field's response): 16 s on 16 vCPUs (AMD EPYC).", "phonopy, phonon spectrum and thermal properties from given force constants (20 atoms): 5 s on 4 vCPUs (AMD EPYC).", "phonopy, phonon density of states from given force constants (20 atoms): 3 s on 4 vCPUs (AMD EPYC).", "Together these used 8.7 vCPU-hours."]}}